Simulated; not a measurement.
{"series": "Sb through openings in monolayer GaS", "what_changes": "the opening", "about": "These values are gathered from the members' own records, and the series may have further members that aren't given here. A pair of members is compared in the methods that have both. The methods disagree on it if two put it in opposite orders, each by more than any stated margin, and it's otherwise too close to tell if one is within that margin. Signs are counted likewise. A percentage is null where the mean size is within the margin. Agreement between methods doesn't show that they're right.", "quantities": [{"quantity": "the barrier for one neutral atom to pass through, from where it lands on the upper face (0 where it falls into the opening; a low one can hide a deep trap, as it leaves out the energy to get away), in eV", "methods_and_checks": ["Plane-wave PAW DFT in our DFT code, on a neutral, free-standing sheet. r²SCAN+rVV10 (in TaS₂ and NbS₂, rev-vdW-DF2) relaxed the minima and paths, which the learned potential PET-MAD-S 1.6 proposed, and the other functionals are single points at its structures. The barriers are unchecked, as we found no measured one for a metal's passage through a known opening. Against related measurements, mostly on supported sheets or bulk crystals, r²SCAN+rVV10 missed two of our marks. Taking a top under the free atom's energy plus 0.3 eV as passable, it gave 4 of 5 reported outcomes (3 of them inferred with DFT's help), but not the only one that was blocked, Au at bilayer silica. For K on graphene it gave a binding 46% (0.46 eV) stronger, and a height just over 7% lower, than those on graphite, against marks of 25% and 7%. It met our marks on 6 bond lengths in graphene's holes (1.2% off on average; 4 are EXAFS fits of N-doped carbon powders) and on adatoms' sites and magnetism (5 of 6 right, but not Co's site). The search can miss a lower path or minimum. A second one, with other random starts and twice the effort, moved 5 of 58 random cases' barriers by over 0.1 eV: one down by 0.4 eV (53%), and four up by 8 to 14%. Another learned potential led DFT to a barrier over 0.1 eV lower in 2 of 27 (by 4 to 5%), and to such a deeper minimum in 1 of 28 (by 7% of its binding). Cells about twice as large moved 10 barriers by 0.05 eV on average (1.5% of their mean, but 45% of the smallest), and their binding energies by up to 7%, though the cases that depend most on the k-mesh weren't among them. In 4 cases VASP, on the same structures, differed by up to 0.02 eV in the barrier (at most 8%) and up to 0.13 eV in the binding energy (29% of that one)."], "members": [{"member": "no defect", "note": "In r²SCAN+rVV10 the cell's moment is 3 μB at the upper landing and 1 at the top, so the barrier assumes that the spin changes freely on the way.", "r²SCAN+rVV10": 2.77, "HSE06+rVV10": 2.52, "rev-vdW-DF2": 2.45, "RPBE": 3.0}, {"member": "one S vacancy in the upper face", "note": "The finer k-mesh moved r²SCAN+rVV10's binding energy from 2.55 to 2.96 eV, so it probably depends on the cell's size too. The finer k-mesh moved r²SCAN+rVV10's barrier from 3.77 to 4.03 eV, so it probably depends on the cell's size too.", "r²SCAN+rVV10": 4.03, "HSE06+rVV10": 3.98, "rev-vdW-DF2": 3.59, "RPBE": 3.32}], "agreement": {"margin": 0.1, "all methods": {"on_each_member's_sign": {"agree": 2, "disagree": 0}, "on_each_pair's_order": {"agree": 1, "disagree": 0}}, "HSE06+rVV10 against r²SCAN+rVV10": {"on_each_member's_sign": {"agree": 2, "disagree": 0}, "on_each_pair's_order": {"agree": 1, "disagree": 0}, "mean_difference": -0.15, "mean_absolute_difference_as_percent_of_the_mean_size": 4.4, "mean_absolute_difference_in_changes_between_members_as_percent_of_their_mean_size": 15.9}, "rev-vdW-DF2 against r²SCAN+rVV10": {"on_each_member's_sign": {"agree": 2, "disagree": 0}, "on_each_pair's_order": {"agree": 1, "disagree": 0}, "mean_difference": -0.38, "mean_absolute_difference_as_percent_of_the_mean_size": 11.2, "mean_absolute_difference_in_changes_between_members_as_percent_of_their_mean_size": 9.5}, "RPBE against r²SCAN+rVV10": {"on_each_member's_sign": {"agree": 2, "disagree": 0}, "on_each_pair's_order": {"agree": 1, "disagree": 0}, "mean_difference": -0.24, "mean_absolute_difference_as_percent_of_the_mean_size": 13.8, "mean_absolute_difference_in_changes_between_members_as_percent_of_their_mean_size": 74.6}}}, {"quantity": "the atom's binding energy in the deepest minimum that was found at the opening with the sheet's atoms in their places, from the free atom (positive where it binds), in eV", "methods_and_checks": ["Plane-wave PAW DFT in our DFT code, on a neutral, free-standing sheet. r²SCAN+rVV10 (in TaS₂ and NbS₂, rev-vdW-DF2) relaxed the minima and paths, which the learned potential PET-MAD-S 1.6 proposed, and the other functionals are single points at its structures. The barriers are unchecked, as we found no measured one for a metal's passage through a known opening. Against related measurements, mostly on supported sheets or bulk crystals, r²SCAN+rVV10 missed two of our marks. Taking a top under the free atom's energy plus 0.3 eV as passable, it gave 4 of 5 reported outcomes (3 of them inferred with DFT's help), but not the only one that was blocked, Au at bilayer silica. For K on graphene it gave a binding 46% (0.46 eV) stronger, and a height just over 7% lower, than those on graphite, against marks of 25% and 7%. It met our marks on 6 bond lengths in graphene's holes (1.2% off on average; 4 are EXAFS fits of N-doped carbon powders) and on adatoms' sites and magnetism (5 of 6 right, but not Co's site). The search can miss a lower path or minimum. A second one, with other random starts and twice the effort, moved 5 of 58 random cases' barriers by over 0.1 eV: one down by 0.4 eV (53%), and four up by 8 to 14%. Another learned potential led DFT to a barrier over 0.1 eV lower in 2 of 27 (by 4 to 5%), and to such a deeper minimum in 1 of 28 (by 7% of its binding). Cells about twice as large moved 10 barriers by 0.05 eV on average (1.5% of their mean, but 45% of the smallest), and their binding energies by up to 7%, though the cases that depend most on the k-mesh weren't among them. In 4 cases VASP, on the same structures, differed by up to 0.02 eV in the barrier (at most 8%) and up to 0.13 eV in the binding energy (29% of that one)."], "members": [{"member": "no defect", "r²SCAN+rVV10": 0.18, "HSE06+rVV10": 0.22, "rev-vdW-DF2": 0.22, "RPBE": -0.09}, {"member": "one S vacancy in the upper face", "note": "The finer k-mesh moved r²SCAN+rVV10's binding energy from 2.55 to 2.96 eV, so it probably depends on the cell's size too. The finer k-mesh moved r²SCAN+rVV10's barrier from 3.77 to 4.03 eV, so it probably depends on the cell's size too.", "r²SCAN+rVV10": 2.96, "HSE06+rVV10": 3.07, "rev-vdW-DF2": 2.61, "RPBE": 1.64}], "agreement": {"margin": 0.1, "all methods": {"on_each_member's_sign": {"agree": 1, "disagree": 0, "too_close_to_tell": 1}, "on_each_pair's_order": {"agree": 1, "disagree": 0}}, "HSE06+rVV10 against r²SCAN+rVV10": {"on_each_member's_sign": {"agree": 2, "disagree": 0}, "on_each_pair's_order": {"agree": 1, "disagree": 0}, "mean_difference": 0.075, "mean_absolute_difference_as_percent_of_the_mean_size": 4.8, "mean_absolute_difference_in_changes_between_members_as_percent_of_their_mean_size": 2.5}, "rev-vdW-DF2 against r²SCAN+rVV10": {"on_each_member's_sign": {"agree": 2, "disagree": 0}, "on_each_pair's_order": {"agree": 1, "disagree": 0}, "mean_difference": -0.155, "mean_absolute_difference_as_percent_of_the_mean_size": 12.4, "mean_absolute_difference_in_changes_between_members_as_percent_of_their_mean_size": 14.0}, "RPBE against r²SCAN+rVV10": {"on_each_member's_sign": {"agree": 1, "disagree": 0, "too_close_to_tell": 1}, "on_each_pair's_order": {"agree": 1, "disagree": 0}, "mean_difference": -0.795, "mean_absolute_difference_as_percent_of_the_mean_size": 50.6, "mean_absolute_difference_in_changes_between_members_as_percent_of_their_mean_size": 37.8}}}]}